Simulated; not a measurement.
{"formula": "PbO", "space_group": "Pbcm", "property": "pair of antisites", "of": {"defect": "O and Pb on each other's sites", "ends_as": "another defect, in which an exchanged atom lies far from the site that it was given", "charge": 0}, "method": {"name": "r²SCAN+rVV10 supercell, relaxed in a fixed cell", "program": "dft", "known_error": "It wasn't checked against measurement; in our tests larger cells changed it by up to 0.52 eV, and may change it by more where the two atoms aren't neighbours or leave their sites."}, "notes": ["Two nearby atoms of unlike elements, from among O and Pb, were exchanged in a supercell of 64 atoms that repeats every 11.1 Å, and all atoms were relaxed in the fixed cell.", "Only the neutral defect was calculated, though in a crystal with a gap a charged one may cost less.", "The values leave out spin–orbit coupling.", "The remaining notes are on the crystal's structure and ground state.", "The gap in r²SCAN+rVV10 is typically 20 to 30% too narrow, by our tests.", "With spin–orbit coupling a gap in r²SCAN+rVV10 is usually too narrow, so it needn't be nearer the real one than the gap without."], "values": {"energy_to_exchange_two_nearby_atoms_eV": 8.08}, "structure": {"cell": {"a": 5.93, "b": 5.509, "c": 4.706}, "sites": [["Pb", "4d", 0.2298, 0.0109, 0.25], ["O", "4d", 0.1329, 0.407, 0.25]], "relaxed_in": "r²SCAN+rVV10", "starting_structure": "a measured one from the Crystallography Open Database"}, "ground_state": {"method": "r²SCAN+rVV10", "program": "dft", "energy_above_hull_meV_per_atom": 0, "magnetic_order": "none"}, "notes_on_the_results": {"notes": ["The cheapest pair that stays exchanged is O–Pb (3.38 Å), whose exchange takes 8.08 eV.", "The exchanged O ends 1.6 Å from the site that it was given, so the energy is that of what the swap turns into, and not of a plain pair of antisites. The distances that shorten by 0.4 Å or more, to under 3.6 Å, are 1 Pb–Pb from 3.98 to 3.10 Å, 1 O–Pb from 3.38 to 2.25 Å, 1 O–Pb from 3.01 to 2.29 Å, 1 O–O from 2.23 to 1.46 Å, 1 Pb–Pb from 4.23 to 3.27 Å, 1 Pb–Pb from 3.93 to 3.29 Å and 9 more, which may include new bonds. In all, 1 O and 3 Pb move by 0.6 to 1.6 Å.", "The crystal's gap in r²SCAN+rVV10 is 2.43 eV, and the swap leaves 2.0 electrons in it, about 1.1 eV above the valence band. Further filled levels lie up to about 0.3 eV above the valence band.", "A learned potential (PET-OMat) finds that O–Pb (3.38 Å) goes back, so DFT started that pair from the undistorted crystal. DFT also relaxed that pair again after a random shake of the nearby atoms, which breaks any symmetry, and from two further structures that the potential suggested. A shake led to the form that counts. From one of the potential's structures the pair went back. Other minima may still be lower. Also relaxed: O–Pb (3.38 Å) from the undistorted crystal, 0.35 eV higher. O–Pb (2.23 Å), O–Pb (2.26 Å), O–Pb (2.46 Å) and O–Pb (3.82 Å) don't count, since on relaxing one of the two atoms goes back to its own site. But the exchange of O–Pb (2.23 Å) then leaves another defect, with an atom of O 2.2 Å from the nearest O site. That takes only about 1.8 eV, on the relaxation's k-points and with no further check, so the crystal may disorder more easily than its swap suggests."]}, "run_times": {"this_property": ["The learned potential PET-OMat, relaxations of a supercell with an antisite pair, 2 runs (64 atoms): 40 s (3 defect positions) and 71 s (2 defect positions) on 16 vCPUs (AMD EPYC).", "r²SCAN+rVV10 relaxation in a fixed cell, 5 runs (64 atoms, 4 k-points): from 64 s (15 steps) to 2.2 min (29 steps) on 16 vCPUs (Intel Xeon), summing to 7.3 min.", "r²SCAN+rVV10 single point, 10 runs (64 atoms, 4 k-points, spin-polarised): 16 to 76 s each on 16 vCPUs, summing to 5.0 min.", "r²SCAN+rVV10 single point, 2 runs (8 atoms): 4 s (32 k-points) and 5 s (128 k-points) on 4 vCPUs (AMD EPYC).", "r²SCAN+rVV10 relaxation in a fixed cell, 4 runs (64 atoms, 4 k-points): from 1.9 min (5 steps) to 5.7 min (11 steps) on 4 vCPUs (Intel Xeon), summing to 15 min.", "r²SCAN+rVV10 single point, 7 runs (64 atoms): from 1.9 min to 5.2 min (both of those: 4 k-points, spin-polarised) on 4 vCPUs (Intel Xeon), summing to 24 min.", "The learned potential PET-OMat, relaxations of a supercell with an antisite pair, after pushes and from DFT's structure (64 atoms): 79 s on 4 vCPUs (Intel Xeon).", "Together these used 6.4 vCPU-hours.", "Its runs, timed or not, include those on the perfect crystal."]}}